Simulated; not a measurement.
{"formula": "MgTi2O4", "space_group": "P1", "property": "altermagnetism and spin splitting", "method": {"name": "r²SCAN+U (U = 1.4 eV on Ti)", "program": "dft", "known_error": "Its classing of a given order agreed with a second analysis for all 137 antiferromagnets in our tests, so it is as sure as the calculated order and structure."}, "notes": ["These values belong to the calculated collinear order, which may well not be the real one, and another order would have others.", "The remaining notes are on the crystal's structure and ground state.", "r²SCAN+U can choose the wrong magnetic order, or give one to a crystal that really has none.", "A U can give moments to a compound with one d electron that really has none, as it does the metal SrVO₃, and VO₂, whose ions really pair.", "With a U, an order of the d orbitals can distort a crystal far more than it really does."], "values": {"is_altermagnet": false, "largest_spin_moment_within_a_sphere_μB": 0.68}, "structure": {"cell": {"a": 5.978, "b": 6.022, "c": 6.052, "alpha": 60.43, "beta": 60.41, "gamma": 89.93}, "sites": [["Mg", "1a", 0, 0, 0], ["Mg", "1a", 0.3772, 0.1293, 0.247], ["Ti", "1a", 0.372, 0.6332, 0.7438], ["Ti", "1a", 0.3775, 0.6328, 0.2515], ["Ti", "1a", 0.7534, 0.2597, 0.4931], ["Ti", "1a", 0.8859, 0.6341, 0.7364], ["O", "1a", 0.1169, 0.8628, 0.2843], ["O", "1a", 0.1356, 0.3965, 0.7301], ["O", "1a", 0.1462, 0.8704, 0.7291], ["O", "1a", 0.1522, 0.3976, 0.2297], ["O", "1a", 0.5986, 0.8616, 0.2626], ["O", "1a", 0.6088, 0.3853, 0.7651], ["O", "1a", 0.6186, 0.8668, 0.7636], ["O", "1a", 0.6399, 0.3967, 0.2085]], "relaxed_in": "r²SCAN+U (U = 1.4 eV on Ti)", "starting_structure": "a calculated one from the Materials Project"}, "ground_state": {"method": "r²SCAN+U", "program": "dft", "energy_above_hull_meV_per_atom": 32, "magnetic_order": "antiferromagnetic"}, "notes_on_the_results": {"notes": ["In the calculated order, spins are parallel out to 2.96 Å, and opposed in all of the Ti1–Ti4 pairs at 3.05 Å and in none of the Ti1–Ti2 pairs at 3.09 Å. An element's sites are numbered as they come in the structure. The real crystal's pattern can be another.", "It isn't an altermagnet, since a translation takes one spin's atoms to the other's, which makes the two spins' bands the same at every k-point. None of the orders that were searched is one.", "The remaining notes are on the crystal's structure and ground state.", "The crystal's relaxation began in space group R3m with 14 atoms in the primitive cell, and didn't keep that symmetry.", "The crystal lies 32 meV per atom above another structure of this formula, one from the Materials Project in space group P4_1."]}}